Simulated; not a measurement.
{"series": "Exchange of hydroxide, oxide or water for H₃PO₄, to give Sn(IV) with n × phosphate, at a net charge of 0", "what_changes": "the number of ligands, n", "about": "These values are gathered from the members' own records, and the series may have further members that aren't given here. A pair of members is compared in the methods that have both. The methods disagree on it if two put it in opposite orders, each by more than any stated margin, and it's otherwise too close to tell if one is within that margin. Signs are counted likewise. A percentage is null where the mean size is within the margin. Agreement between methods doesn't show that they're right.", "quantities": [{"quantity": "log₁₀ K of exchange, with 12 outer waters", "methods_and_checks": ["Single points in def2-TZVPD and SMD water, with any CCSD(T) in a local approximation (DLPNO) and near its basis limit, on B3LYP-D4's structures and vibrations of the lowest forms that a learned potential proposed, at 25 °C. Any CCSD(T) has ωB97M-V's outer waters. All methods share their arrangements, which scatter by about 6 kJ/mol a solute, so small differences between members may be chance. We found too few measured constants of this sort to check it. As a rough guide, this is the check of our binding constants. Against 553 binding constants that were measured, or follow from measured constants, ωB97M-V's values with 12 outer waters were 2.5 powers of ten off on average (50% of their mean size), with a mean error of +1.8."], "members": [{"member": "n = 1", "note": "[Sn(OH)₄(H₂O)₂] + H₃PO₄ ⇌ [Sn(H₂PO₄)(OH)₃(H₂O)₂] + H₂O.", "ωB97M-V": 3.8, "PBE0-D3(BJ)": 2.3, "r²SCAN-D4": 0.8, "CCSD(T)": 4.2}, {"member": "n = 2", "note": "[Sn(H₂PO₄)(OH)₃(H₂O)₂] + H₃PO₄ ⇌ [Sn(H₂PO₄)₂(OH)₂(H₂O)₂] + H₂O.", "ωB97M-V": 1.7, "PBE0-D3(BJ)": 1.6, "r²SCAN-D4": 0.5}], "agreement": {"margin": 0.5, "all methods": {"on_each_member's_sign": {"agree": 1, "disagree": 0, "too_close_to_tell": 1}, "on_each_pair's_order": {"agree": 0, "disagree": 0, "too_close_to_tell": 1}}, "PBE0-D3(BJ) against ωB97M-V": {"on_each_member's_sign": {"agree": 2, "disagree": 0}, "on_each_pair's_order": {"agree": 1, "disagree": 0}, "mean_difference": -0.8, "mean_absolute_difference_as_percent_of_the_mean_size": 29.1, "mean_absolute_difference_in_changes_between_members_as_percent_of_their_mean_size": 66.7}, "r²SCAN-D4 against ωB97M-V": {"on_each_member's_sign": {"agree": 1, "disagree": 0, "too_close_to_tell": 1}, "on_each_pair's_order": {"agree": 0, "disagree": 0, "too_close_to_tell": 1}, "mean_difference": -2.1, "mean_absolute_difference_as_percent_of_the_mean_size": 76.4, "mean_absolute_difference_in_changes_between_members_as_percent_of_their_mean_size": 85.7}}}, {"quantity": "log₁₀ K of exchange, with no outer waters", "methods_and_checks": ["Single points in def2-TZVPD and SMD water, with any CCSD(T) in a local approximation (DLPNO) and near its basis limit, on B3LYP-D4's structures and vibrations of the lowest forms that a learned potential proposed, at 25 °C. Each species' form was chosen by ωB97M-V, allowing for outer waters, and so needn't be its lowest without them, or in another method. We found too few measured constants of this sort to check it. As a rough guide, this is the check of our binding constants. Against 553 binding constants that were measured, or follow from measured constants, ωB97M-V's values with no outer waters were 9.3 powers of ten off on average (185% of their mean size), with a mean error of +9.3."], "members": [{"member": "n = 1", "note": "[Sn(OH)₄(H₂O)₂] + H₃PO₄ ⇌ [Sn(H₂PO₄)(OH)₃(H₂O)₂] + H₂O.", "ωB97M-V": 7.0, "PBE0-D3(BJ)": 7.9, "r²SCAN-D4": 7.6, "LC-ωPBE-D3(BJ)": 8.0, "CCSD(T)": 7.4}, {"member": "n = 2", "note": "[Sn(H₂PO₄)(OH)₃(H₂O)₂] + H₃PO₄ ⇌ [Sn(H₂PO₄)₂(OH)₂(H₂O)₂] + H₂O.", "ωB97M-V": 8.4, "PBE0-D3(BJ)": 9.5, "r²SCAN-D4": 9.1, "LC-ωPBE-D3(BJ)": 9.6}], "agreement": {"margin": 0.5, "all methods": {"on_each_member's_sign": {"agree": 2, "disagree": 0}, "on_each_pair's_order": {"agree": 1, "disagree": 0}}, "PBE0-D3(BJ) against ωB97M-V": {"on_each_member's_sign": {"agree": 2, "disagree": 0}, "on_each_pair's_order": {"agree": 1, "disagree": 0}, "mean_difference": 1.0, "mean_absolute_difference_as_percent_of_the_mean_size": 13.0, "mean_absolute_difference_in_changes_between_members_as_percent_of_their_mean_size": 14.3}, "r²SCAN-D4 against ωB97M-V": {"on_each_member's_sign": {"agree": 2, "disagree": 0}, "on_each_pair's_order": {"agree": 1, "disagree": 0}, "mean_difference": 0.65, "mean_absolute_difference_as_percent_of_the_mean_size": 8.4, "mean_absolute_difference_in_changes_between_members_as_percent_of_their_mean_size": 7.1}, "LC-ωPBE-D3(BJ) against ωB97M-V": {"on_each_member's_sign": {"agree": 2, "disagree": 0}, "on_each_pair's_order": {"agree": 1, "disagree": 0}, "mean_difference": 1.1, "mean_absolute_difference_as_percent_of_the_mean_size": 14.3, "mean_absolute_difference_in_changes_between_members_as_percent_of_their_mean_size": 14.3}}}, {"quantity": "the product's shortest bond from the centre to that ligand, in Å", "methods_and_checks": ["B3LYP-D4 in C-PCM water, with no outer waters. Each species' form was chosen by ωB97M-V, allowing for outer waters, and so needn't be its lowest without them, or in another method."], "members": [{"member": "n = 1", "note": "In [Sn(H₂PO₄)(OH)₃(H₂O)₂].", "B3LYP-D4": 2.089}, {"member": "n = 2", "note": "In [Sn(H₂PO₄)₂(OH)₂(H₂O)₂].", "B3LYP-D4": 2.069}]}]}